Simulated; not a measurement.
{"fragment": "Co(cyclo[C(CHCH3)CHCHCHCH])(EtCp)", "formula": "CoC14H17", "abbreviations": {"EtCp": "ethylcyclopentadienyl, C7H9"}, "face": "Co(0001)", "about": "Part of a network of reactions for the thermal atomic layer deposition of Co on itself. The slab was cut from the crystal at rev-vdW-DF2's lattice (a = 2.478, c = 4.003 Å), and is 6.0 Å thick, with its lowest 50% of atoms held. It's a magnet in rev-vdW-DF2, with up to 1.7 μB on an atom, and the learned potentials that proposed its structures take no spin. In rev-vdW-DF2's tests of this slab with Cl, CO and an adatom, a finer k-mesh than the energies' moved an energy of adsorption by up to 0.02 eV (1.2%), a wider cell (where the site was the same) by 0.01 eV (0.7%), and more held layers by 0.02 eV (0.9%), where the percentages are of those energies' mean size. r²SCAN+rVV10 makes the clean slab a stronger magnet than rev-vdW-DF2 does (1.80 μB an atom against 1.67), and can stand apart on it: counted from CH₄ and H₂, it puts a C atom 0.67 eV higher, against at most 0.13 on the pure metals without spin.", "method": "Plane-wave PAW DFT. rev-vdW-DF2 made the structures and vibrations, from starts that learned potentials proposed, and r²SCAN+rVV10, optB88-vdW and RPBE are single points on those structures. optB88-vdW is close kin to rev-vdW-DF2, so their agreement shows little, and RPBE has no dispersion, so it binds large fragments too weakly. A star marks what is adsorbed. Each fragment is alone in its cell on a clean face, where a film that grows is crowded and rough. Energies are electronic, with no zero-point energy unless they say so. The slab is Co100, with its lowest 50 atoms held, in a cell of 1.33 nm² by 25 Å, with a dipole correction. Its k-mesh is 2×2 shifted for structures and 2×2 shifted for energies, which are extrapolated from a Gaussian smearing of 0.2 eV. Each energy had a search for lower electronic states. rev-vdW-DF2's also tested for a magnet, and the other methods have spin only where it found one. Free molecules and solids were relaxed in rev-vdW-DF2 too, in cells and meshes of their own, and each method has one cutoff for them and the slab. Atoms count as bonded within 1.22 times the sum of their covalent radii plus 0.1 Å, and hollows of different stacking aren't told apart. Wavenumbers are with the slab held still, so by the reduced mass the stretch of a bond to one of its atoms is too low, by up to about half where that atom is much the lighter.", "search": "The learned potential PET-MAD relaxed 112 starts, which were made by docking it at random sites. It then tried 96 changes to the lowest. Another learned potential relaxed 144 more starts. DFT relaxed 5 of the proposed structures. Its state came from none of those searches' starts, but from a second search or a saddle's descent.", "known_errors": ["Against 9 binding energies of H, O and small molecules on Ru, Rh and Ir, derived from measurements, the mean absolute error was 0.33 eV (29% of the mean size) in rev-vdW-DF2, 0.49 (43%) in r²SCAN+rVV10, 0.33 (29%) in optB88-vdW and 0.29 (25%) in RPBE. In rev-vdW-DF2, all of them were too strong. RPBE's error is mostly that of NH₃ and two alkanes, which it binds too weakly or not at all. In rev-vdW-DF2, 7 differences between them of over 0.2 eV (0.61 on average) were 25% off, and 100% had the right sign. So rev-vdW-DF2 missed our pass mark (0.2 eV and 25%, with differences under 50% off and 85% right in sign). Trends between faces are barely tested. No measured case had a halogen, a precursor or a large ligand, or was on Mo or a compound.", "In all 26 whole reactions that were checked against tabulated enthalpies (of metal halides, carbonyls and RuO₄), all four methods put the way from the gaseous precursor to the film too far uphill, by a mean 1.6 to 1.9 eV a molecule (47% to 57% of the mean size). Their spread doesn't show this error, and how it's shared among the steps is unknown.", "A random 75 early fragments were searched again, about three times as hard and from another seed. In rev-vdW-DF2 that found a state over 0.1 eV lower (3% of a mean formation energy) in 6 of them, by at most 0.8 eV. The larger ones among them had had about 50 to 65 starts on PET-MAD, where later ones have 112."], "first_starts_that_became_something_else_on_PET-MAD": {"Co(cyclo[C(CH2CH3)CHCCHCH])(cyclo[C(CHCH3)CHCHCHCH])* + H*": 11, "Co(cyclo[C(CHCH3)CCHCHCH])(EtCp)* + H*": 5, "Co(cyclo[C(CH2CH3)CCHCHCH])(cyclo[C(CHCH3)CHCHCHCH])* + H*": 3, "Co(cyclo[C(CH2CH3)CHCCHCH])(cyclo[C(CHCH3)CCHCHCH])* + 2 H*": 3, "others": 18}, "formation_energy_eV": {"reaction": "Co(solid) + 14 CH4(g) → Co(cyclo[C(CHCH3)CHCHCHCH])(EtCp)* + 19.5 H2(g)", "rev-vdW-DF2": 12.3, "r²SCAN+rVV10": 14.26, "optB88-vdW": 12.49, "RPBE": 18.01, "range": "5.71 eV, 40% of their mean size (1.96 eV without RPBE)", "signs": "agree"}, "in_rev-vdW-DF2": {"bonded": "Co to 4 Co; C to 1 Co (×10)", "bonds_to_the_slab_Å": {"Co1–Co(s)": [2.24, 2.25, 2.56, 2.62], "C9–Co(s)": [1.99], "C10–Co(s)": [2.17], "C12–Co(s)": [2.08], "C14–Co(s)": [2.02], "C16–Co(s)": [2.26], "C22–Co(s)": [2.08], "C25–Co(s)": [2.01], "C27–Co(s)": [2.1], "C29–Co(s)": [2.17], "C31–Co(s)": [2.02]}, "own_bonds_Å": {"C2–C6": 1.54, "C6–C9": 1.51, "C9–C10": 1.47, "Co1–C12": 2.06, "C10–C12": 1.48, "Co1–H13": 1.82, "C12–H13": 1.15, "C12–C14": 1.49, "C9–C16": 1.47, "C14–C16": 1.45, "Co1–C22": 2.15, "C18–C22": 1.52, "Co1–H23": 1.76, "C22–H23": 1.16, "C22–C24": 1.46, "C24–C25": 1.47, "C25–C27": 1.47, "C27–C29": 1.44, "C24–C31": 1.46, "C29–C31": 1.47}, "bader_charge_e": -1.12, "bader_charges_e": {"Co1": 0.29, "C2": 0.03, "C6": 0.07, "C9": -0.11, "C10": -0.17, "C12": -0.24, "C14": -0.13, "C16": -0.19, "C18": 0.03, "C22": -0.21, "C24": -0.1, "C25": -0.14, "C27": -0.14, "C29": -0.14, "C31": -0.14}, "work_function_eV": {"clean": 5.22, "with_it": 3.81}, "d_band_centre_of_the_bonded_atoms_when_clean_eV": -1.39, "moment_of_the_cell_μB": {"clean": 165.6, "with_it": 163.04}, "largest_move_of_a_slab_atom_Å": 0.21, "wavenumbers_cm-1": "52 67 80 95 103 108 131 145 175 190 196 211 212 217 219 237 254 264 274 303 351 361 396 420 437 555 560 581 598 603 661 717 719 724 732 735 758 766 788 808 843 849 857 876 910 924 935 954 958 971 993 1001 1016 1022 1025 1028 1090 1118 1144 1159 1184 1205 1215 1249 1263 1265 1282 1286 1292 1312 1335 1349 1354 1379 1401 1414 1428 1442 1448 2318 2442 2888 2893 2924 2938 2942 2961 2998 3003 3007 3032 3039 3061 3069 3076 3082", "poses_and_their_eV_above_it_on_the_structures_mesh": [["Co to 4 Co; C to 1 Co (×10)", 0.0], ["Co to 4 Co; C to 1 Co (×6); C to 2 Co (×3); H to 1 Co", 0.22], ["Co to 3 Co; C to 1 Co (×5); C to 2 Co", 0.38], ["Co to 4 Co; C to 1 Co (×7); C to 3 Co; C to 2 Co", 0.38], ["Co to 3 Co; C to 1 Co (×6)", 0.38]], "structure_Å": "Co1 0.00 0.00 1.72; C2 -3.93 -3.62 4.36; H3 -4.76 -4.05 4.94; H4 -3.81 -2.57 4.66; H5 -3.01 -4.16 4.63; C6 -4.21 -3.74 2.86; H7 -5.16 -3.22 2.61; H8 -4.36 -4.80 2.58; C9 -3.09 -3.16 2.02; C10 -2.79 -1.72 2.01; H11 -3.50 -1.00 2.44; C12 -1.34 -1.52 2.13; H13 -1.02 -0.82 2.99; C14 -0.72 -2.87 2.06; H15 0.22 -3.11 2.56; C16 -1.79 -3.84 1.92; H17 -1.68 -4.89 2.24; C18 1.86 2.27 3.01; H19 0.85 2.72 3.02; H20 2.53 3.00 2.52; H21 2.20 2.15 4.06; C22 1.85 0.94 2.27; H23 1.26 0.19 2.93; C24 3.15 0.30 2.02; C25 3.36 -1.15 2.01; H26 2.65 -1.82 2.50; C27 4.81 -1.39 2.05; H28 5.22 -2.29 2.49; C29 5.47 -0.11 2.05; H30 6.47 0.06 2.46; C31 4.45 0.95 2.04; H32 4.63 1.91 2.52; Co(s) -1.87 -1.01 0.18; Co(s) -0.70 1.17 -0.07; Co(s) 0.62 -1.14 -0.10; Co(s) 1.76 1.07 0.20; Co(s) -3.16 -3.24 0.04; Co(s) -0.62 -3.25 0.08; Co(s) 3.05 -1.12 0.01; Co(s) 5.57 -1.08 0.11; Co(s) 4.30 1.13 0.03"}, "doubts": ["Some of these results are doubtful; see the notes after them."], "notes_on_the_results": {"doubts": ["It changes the cell's moment by -2.6 μB in rev-vdW-DF2, but by +1.8 in r²SCAN+rVV10, so their magnetic states may differ.", "It has a ring that lies on the slab, and holds its Co by only one carbon, so it's well on the way to splitting."]}, "run_times": ["a search for a fragment's poses with the learned potential PET-MAD (132 atoms): 1,981 s on 16 vCPUs (Intel Xeon).", "relaxations with a learned potential, and not DFT (132 atoms): 49 s on one shared H100.", "rev-vdW-DF2 relaxation of a slab, 6 runs (100 to 132 atoms): 225 to 1,860 s each on 16 vCPUs (AMD EPYC, Intel Xeon).", "rev-vdW-DF2 single point on a slab, with a search for lower electronic states, 3 runs (100 to 132 atoms): 389 to 685 s each on 16 vCPUs (AMD EPYC, Intel Xeon).", "r²SCAN+rVV10 single point on a slab, with a search for lower electronic states, 2 runs (100 to 132 atoms): 836 to 906 s each on 16 vCPUs (AMD EPYC, Intel Xeon).", "optB88-vdW single point on a slab, with a search for lower electronic states, 2 runs (100 to 132 atoms): 289 to 898 s each on 16 vCPUs (AMD EPYC, Intel Xeon).", "RPBE single point on a slab, with a search for lower electronic states, 2 runs (100 to 132 atoms): 297 to 338 s each on 16 vCPUs (AMD EPYC).", "rev-vdW-DF2 force constants of an adsorbate by finite differences in the DFT code, 6 runs (132 atoms): 1,551 to 7,886 s each on 16 vCPUs (AMD EPYC, Intel Xeon)."]}